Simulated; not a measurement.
{"fragment": "SiClN(CH3)2", "formula": "SiC2H6NCl", "face": "TiSi(210)", "about": "Part of a network of reactions for the thermal atomic layer deposition of TiSi on itself. The slab was cut from the crystal at rev-vdW-DF2's lattice (a = 6.520, b = 3.632, c = 4.994 Å), and is 8.2 Å thick, with its lowest 56% of atoms held and Si outermost. In rev-vdW-DF2 it had the lowest surface energy of 38 endings of 9 low-index faces that aren't polar, each in its smallest cell, at chemical potentials midway between those of the film's equilibria with its two neighbouring solids. In rev-vdW-DF2's tests of this slab with Cl, CO and an adatom, a finer k-mesh than the energies' moved an energy of adsorption by up to 0.005 eV (0.3%), a wider cell (where the site was the same) by 0.006 eV (0.4%), and more held layers by 0.03 eV (1.6%), where the percentages are of those energies' mean size.", "method": "Plane-wave PAW DFT. rev-vdW-DF2 made the structures and vibrations, from starts that learned potentials proposed, and r²SCAN+rVV10, optB88-vdW and RPBE are single points on those structures. optB88-vdW is close kin to rev-vdW-DF2, so their agreement shows little, and RPBE has no dispersion, so it binds large fragments too weakly. A star marks what is adsorbed. Each fragment is alone in its cell on a clean face, where a film that grows is crowded and rough. Energies are electronic, with no zero-point energy unless they say so. The slab is Ti32Si32, with its lowest 36 atoms held, in a cell of 0.97 nm² by 25 Å, with a dipole correction. Its k-mesh is 2×2 shifted for structures and 3×3 shifted for energies, which are extrapolated from a Gaussian smearing of 0.2 eV. Each energy had a search for lower electronic states. rev-vdW-DF2's also tested for a magnet, and the other methods have spin only where it found one. Free molecules and solids were relaxed in rev-vdW-DF2 too, in cells and meshes of their own, and each method has one cutoff for them and the slab. Atoms count as bonded within 1.22 times the sum of their covalent radii plus 0.1 Å, and hollows of different stacking aren't told apart. Wavenumbers are with the slab held still, so by the reduced mass the stretch of a bond to one of its atoms is too low, by up to about half where that atom is much the lighter.", "search": "The learned potential PET-MAD relaxed 112 starts, which were made by docking it at random sites. It then tried 96 changes to the lowest. Another learned potential relaxed 144 more starts. DFT relaxed 5 of the proposed structures.", "known_errors": ["Against 9 binding energies of H, O and small molecules on Ru, Rh and Ir, derived from measurements, the mean absolute error was 0.33 eV (29% of the mean size) in rev-vdW-DF2, 0.49 (43%) in r²SCAN+rVV10, 0.33 (29%) in optB88-vdW and 0.29 (25%) in RPBE. In rev-vdW-DF2, all of them were too strong. RPBE's error is mostly that of NH₃ and two alkanes, which it binds too weakly or not at all. In rev-vdW-DF2, 7 differences between them of over 0.2 eV (0.61 on average) were 25% off, and 100% had the right sign. So rev-vdW-DF2 missed our pass mark (0.2 eV and 25%, with differences under 50% off and 85% right in sign). Trends between faces are barely tested. No measured case had a halogen, a precursor or a large ligand, or was on Mo or a compound.", "A random 75 early fragments were searched again, about three times as hard and from another seed. In rev-vdW-DF2 that found a state over 0.1 eV lower (3% of a mean formation energy) in 6 of them, by at most 0.8 eV. The larger ones among them had had about 50 to 65 starts on PET-MAD, where later ones have 112."], "first_starts_that_became_something_else_on_PET-MAD": {"SiN(CH3)2* + Cl*": 7}, "formation_energy_eV": {"reaction": "2 CH4(g) + NH3(g) + SiH4(g) + HCl(g) → SiClN(CH3)2* + 5 H2(g)", "rev-vdW-DF2": -0.7, "r²SCAN+rVV10": -0.45, "optB88-vdW": -0.74, "RPBE": 1.0, "range": "1.74 eV, 241% of their mean size (0.29 eV without RPBE)", "signs": "differ, but only by RPBE's"}, "in_rev-vdW-DF2": {"bonded": "N to 1 Ti; Si to 1 Si and 2 Ti", "bonds_to_the_slab_Å": {"N5–Ti(s)": [2.26], "Si10–Si(s)": [2.41], "Si10–Ti(s)": [2.48, 2.86]}, "own_bonds_Å": {"C1–N5": 1.48, "N5–C6": 1.48, "N5–Si10": 1.83, "Si10–Cl11": 2.13}, "bader_charge_e": -0.38, "bader_charges_e": {"C1": 0.28, "N5": -1.4, "C6": 0.29, "Si10": 1.1, "Cl11": -0.75}, "work_function_eV": {"clean": 4.59, "with_it": 4.38}, "d_band_centre_of_the_bonded_atoms_when_clean_eV": 1.05, "largest_move_of_a_slab_atom_Å": 0.19, "wavenumbers_cm-1": "49 69 90 123 161 183 190 214 241 266 315 373 440 494 570 895 1007 1073 1094 1133 1209 1383 1410 1420 1430 1440 1447 2905 2917 2968 2982 3011 3023", "poses_and_their_eV_above_it_on_the_structures_mesh": [["N to 1 Ti; Si to 1 Si and 2 Ti", 0.0], ["N to 1 Ti; Si to 1 Si and 2 Ti; Cl to 1 Ti", 0.01], ["N to 1 Ti; Si to 1 Si and 2 Ti; Cl to 1 Ti", 0.26]], "structure_Å": "C1 0.00 0.00 2.77; H2 -0.40 -0.09 3.79; H3 0.04 -1.00 2.32; H4 1.02 0.41 2.81; N5 -0.86 0.90 1.96; C6 -0.89 2.23 2.62; H7 0.11 2.68 2.60; H8 -1.58 2.90 2.09; H9 -1.23 2.12 3.67; Si10 -2.51 0.28 1.48; Cl11 -3.21 -0.67 3.24; Ti(s) -0.27 0.78 -0.22; Ti(s) -3.43 0.59 -0.80; Si(s) -1.85 -1.44 -0.08"}, "run_times": ["a search for a fragment's poses with the learned potential PET-MAD (75 atoms): 509 s on 16 vCPUs (Intel Xeon).", "relaxations with a learned potential, and not DFT (75 atoms): 24 s on one shared H100.", "rev-vdW-DF2 relaxation of a slab, 6 runs (64 to 75 atoms): 52 to 193 s each on 16 vCPUs (AMD EPYC, Intel Xeon).", "rev-vdW-DF2 single point on a slab, with a search for lower electronic states, 3 runs (64 to 75 atoms): 60 to 232 s each on 16 vCPUs (AMD EPYC, Intel Xeon).", "r²SCAN+rVV10 single point on a slab, with a search for lower electronic states, 2 runs (64 to 75 atoms): 97 to 346 s each on 16 vCPUs (AMD EPYC, Intel Xeon).", "optB88-vdW single point on a slab, with a search for lower electronic states, 2 runs (64 to 75 atoms): 51 to 72 s each on 16 vCPUs (Intel Xeon).", "RPBE single point on a slab, with a search for lower electronic states, 2 runs (64 to 75 atoms): 29 to 32 s each on 16 vCPUs (Intel Xeon).", "rev-vdW-DF2 force constants of an adsorbate by finite differences in the DFT code, 2 runs (75 atoms): 278 to 501 s each on 16 vCPUs (AMD EPYC)."]}